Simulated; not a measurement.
{"formula": "Cu2CdSiTe2Se2", "space_group": "Fmm2", "property": "second-order optical susceptibility", "method": {"name": "r²SCAN perturbation theory to third order, for the electrons at low frequency with the ions held, on the structure from r²SCAN+rVV10", "program": "The DFT code, with our own scripts for the figures over directions", "known_error": "The error of these figures isn't known, since our tests against measurement counted no such run."}, "notes": ["The response has local fields but no excitons, and keeps r²SCAN's own gap, which is about 0.6 eV on its k-mesh, though a mesh can miss the band edges.", "Copper's filled 3d levels lie too high in r²SCAN, which often makes the gap far too narrow, so the electrons' response may be several times too large.", "The values leave out spin–orbit coupling.", "The remaining notes are on the crystal's structure and ground state.", "r²SCAN+rVV10 puts Cu's and Ag's filled d levels too high, so such a compound's gap is typically 0.6 to 1.1 eV too narrow, and can close."], "caution": "Some of these results are doubtful; see the notes after them.", "values": {"powder_d_pm_per_V": null, "largest_d_with_pump_and_harmonic_polarised_alike_pm_per_V": null}, "structure": {"cell": {"a": 8.347, "b": 8.419, "c": 11.27}, "sites": [["Cu", "8b", 0.25, 0.25, 0], ["Cd", "4a", 0, 0, 0.2271], ["Si", "4a", 0, 0, 0.7296], ["Te", "8c", 0, 0.2308, 0.8715], ["Se", "8d", 0.2215, 0, 0.6047]], "relaxed_in": "r²SCAN+rVV10", "starting_structure": "a calculated one from the Open Quantum Materials Database"}, "ground_state": {"method": "r²SCAN+rVV10", "program": "dft", "energy_above_hull_meV_per_atom": 32, "magnetic_order": "none"}, "notes_on_the_results": {"notes": ["This run failed a check, so its figures are only in these notes, as calculated, and aren't given as values. In r²SCAN+rVV10 the least direct gap is only 0.58 eV, under our limit of 0.7 eV, below which a response of third order depends strongly on the gap, and may not be converged.", "d = χ⁽²⁾/2 in pm/V, with x, y and z along a, b and c: d₃₂ = +116, d₃₁ = −54.9, d₃₃ = +26.7, and symmetry gives the rest.", "Kurtz and Perry's root mean square over orientations, as for a powder, is 80.0 pm/V. With the pump and its harmonic polarised alike, d reaches 139 pm/V, at θ = 53° from z and φ = 90° from x.", "The electrons' refractive index at low frequency is 3.043 for light polarised along a, 3.155 along b and 3.155 along c. Miller's ratio, the powder's d over the cube of the mean susceptibility of 8.73, is 0.120 pm/V. The run bounds its own numerical error at 0.10 pm/V in an entry of d."]}, "run_times": {"this_property": ["r²SCAN DFPT Raman tensors and χ⁽²⁾ with their ground state (8 atoms, 4×4×4 k-mesh, 7×7×7 k-mesh for the density and further k-points of its own for the field's response): 24 min on 16 vCPUs (AMD EPYC)."]}}